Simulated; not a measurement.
{"formula": "AgRuF5", "space_group": "C2/c", "property": "surface energy and band edges", "of": {"face": "(1 1 0)", "termination": "Ag, with F at 0.74 Å beneath it as cut"}, "method": {"name": "r²SCAN on a slab", "program": "dft"}, "notes": ["The cut breaks 14.7 Ag–F (2.38 to 2.40 Å) bonds per nm², for the two new faces together.", "The slab is bare and stoichiometric. A learned potential (PET-OMat) chose its cut and starting positions, from which r²SCAN relaxed it, with its middle held.", "The remaining notes are on the crystal's structure and ground state.", "r²SCAN can choose the wrong magnetic order, or give one to a crystal that really has none."], "caution": "Some of these results are doubtful; see the notes after them.", "values": {"surface_energy_J_per_m2": null, "ionisation_energy_eV": null, "electron_affinity_eV": null}, "structure": {"cell": {"a": 9.015, "b": 6.755, "c": 7.583, "beta": 111.43}, "sites": [["Ag", "4e", 0, 0.4711, 0.25], ["Ru", "4a", 0, 0, 0], ["F", "4e", 0, 0.0874, 0.25], ["F", "8f", 0.0519, 0.2776, 0.9847], ["F", "8f", 0.2158, 0.0645, 0.6117]], "relaxed_in": "r²SCAN", "starting_structure": "a calculated one from the Alexandria database", "slab": {"atoms": 42, "thickness_A": 15.8, "surface_cell": {"a": 5.63, "b": 7.58, "gamma": 73.0}}}, "ground_state": {"method": "r²SCAN", "program": "dft", "energy_above_hull_meV_per_atom": 15, "magnetic_order": "antiferromagnetic"}, "notes_on_the_results": {"notes": ["More than 3.5 Å below the face, neighbouring atoms move 1.0 Å against each other as the slab relaxes, so it may no longer be a piece of this crystal. So its figures are unreliable, and none is given as a value.", "The remaining notes are on the crystal's structure and ground state.", "The crystal lies 15 meV per atom above another structure of this formula, one built by analogy with a form of AgGeF₅, in space group C2/c too but with its atoms arranged differently.", "Without a U, the gap in r²SCAN of a compound with moments on an open d shell can be several times too narrow.", "The ground state leaves out spin–orbit coupling, which is strong on Ru, and can change or remove the moments, and with them the order and any gap."], "on_the_method": {"known_error": "None applies, since it gives no value."}}, "run_times": {"this_property": ["The learned potential PET-OMat, first guess at the structure, which DFT may not use (14 atoms): 14 s on 4 vCPUs (AMD EPYC).", "The learned potential PET-OMat, screening and relaxations of candidate slabs, 4 runs: from 3.3 min (at most 96 atoms, 1 face) to 11 min (at most 96 atoms, 15 faces) on 16 vCPUs (AMD EPYC), summing to 24 min.", "r²SCAN relaxation in a fixed cell, 7 runs (12 k-points, spin-polarised, cell with vacuum): from 41 s (28 atoms, 5 steps) to 4.7 min (70 atoms, 9 steps) on 16 vCPUs (AMD EPYC), summing to 16 min.", "r²SCAN single point, 12 runs (spin-polarised): from 15 s (14 atoms, 160 k-points) to 4.0 min (70 atoms, 20 k-points, cell with vacuum) on 16 vCPUs (AMD EPYC), summing to 14 min.", "r²SCAN single point with band energies, 4 runs (spin-polarised): from 12 s (14 atoms, 100 k-points, bands at 1 k-point) to 4.7 min (70 atoms, 20 k-points, bands at 20 k-points, cell with vacuum) on 16 vCPUs (AMD EPYC), summing to 8.3 min.", "r²SCAN single point with band energies (14 atoms, 45 k-points, bands at 1 k-point, spin-polarised): 16 s on 4 vCPUs (AMD EPYC).", "HSE06 single point with band energies (14 atoms, 45 k-points, bands at 5 k-points, spin-polarised): 55 s on 16 vCPUs (AMD EPYC).", "HSE06 single point (42 atoms, 6 k-points, spin-polarised, cell with vacuum): 3.3 min on 16 vCPUs (AMD EPYC).", "Together these used 18 vCPU-hours.", "These runs were for 4 cuts of its faces together."]}}